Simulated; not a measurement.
{"formula": "W2MoSe6", "space_group": "P-6m2", "property": "infrared spectrum", "method": {"name": "r²SCAN+rVV10, from the harmonic vibrations at Γ and the Born charges, with the response to a field in r²SCAN", "program": "dft", "known_error": "In our tests of r²SCAN on 200 measured infrared and Raman lines of 41 crystals, half of the frequencies were within 1.6% and nine in ten within 7%, soft ones worst, but no intensity was compared with a measurement."}, "notes": ["By symmetry, the optical modes are 4A1′ + 4E″, seen in Raman spectra alone; 4A2″, seen in infrared spectra alone; and 4E′, seen in both Raman and infrared spectra.", "Only a few kinds of bond are examined in naming a mode's motion, so it may also stretch others.", "The lines are at their harmonic, transverse frequencies. Stability away from Γ wasn't calculated. Intensities are areas, averaged over directions and for a mole of the formula as it's written. A relative one has the largest as 100, and is null where symmetry forbids the line. Brackets give the direction of the field that is absorbed. Only the main shares of the kinetic energy are given.", "The values leave out spin–orbit coupling.", "The remaining notes are on the crystal's structure and ground state.", "The gap in r²SCAN+rVV10 is typically 20 to 30% too narrow, by our tests."], "caution": "Some of these results are doubtful; see the notes after them.", "structure": {"cell": {"a": 3.301, "c": 20.302}, "sites": [["W", "2g", 0, 0, 0.3232], ["Mo", "1c", "1/3", "2/3", 0], ["Se", "2g", 0, 0, 0.0817], ["Se", "2h", "1/3", "2/3", 0.2412], ["Se", "2h", "1/3", "2/3", 0.4052]], "relaxed_in": "r²SCAN+rVV10", "starting_structure": "a calculated one from the Alexandria database"}, "values": {"infrared_active_lines": 8, "strongest_line_cm-1": 287, "its_intensity_km_per_mol": 85.8, "total_intensity_km_per_mol": 149, "highest_polar_longitudinal_frequency_cm-1": 355, "lines": [{"frequency_cm-1": 4, "symmetry": "E″", "relative_intensity": null, "raman_active": true, "kinetic_energy": "W 54%, Se 46%"}, {"frequency_cm-1": 21, "symmetry": "E′ (⊥ c)", "relative_intensity": 0, "raman_active": true, "kinetic_energy": "Se 58%, Mo 28%"}, {"frequency_cm-1": 29, "symmetry": "A1′", "relative_intensity": null, "raman_active": true, "kinetic_energy": "W 54%, Se 46%"}, {"frequency_cm-1": 36, "symmetry": "A2″ (∥ c)", "relative_intensity": 0, "raman_active": false, "kinetic_energy": "Se 57%, Mo 28%"}, {"frequency_cm-1": 169, "symmetry": "E″", "relative_intensity": null, "raman_active": true, "kinetic_energy": "Se 100%"}, {"frequency_cm-1": 175, "symmetry": "E″", "relative_intensity": null, "raman_active": true, "kinetic_energy": "Se 100%"}, {"frequency_cm-1": 175, "symmetry": "E′ (⊥ c)", "relative_intensity": 0, "raman_active": true, "kinetic_energy": "Se 100%"}, {"frequency_cm-1": 245, "symmetry": "A1′", "relative_intensity": null, "raman_active": true, "kinetic_energy": "Se 100%", "motion": "stretches Mo–Se"}, {"frequency_cm-1": 248, "symmetry": "E″", "relative_intensity": null, "raman_active": true, "kinetic_energy": "Se 54%, W 46%", "motion": "stretches W–Se"}, {"frequency_cm-1": 248, "symmetry": "E′ (⊥ c)", "relative_intensity": 60, "raman_active": true, "kinetic_energy": "Se 54%, W 46%", "motion": "stretches W–Se"}, {"frequency_cm-1": 252, "symmetry": "A2″ (∥ c)", "relative_intensity": 0, "raman_active": false, "kinetic_energy": "Se 100%", "motion": "stretches W–Se"}, {"frequency_cm-1": 253, "symmetry": "A1′", "relative_intensity": null, "raman_active": true, "kinetic_energy": "Se 100%", "motion": "stretches W–Se"}, {"frequency_cm-1": 287, "symmetry": "E′ (⊥ c)", "relative_intensity": 100, "raman_active": true, "kinetic_energy": "Mo 62%, Se 38%", "motion": "stretches Mo–Se"}, {"frequency_cm-1": 309, "symmetry": "A2″ (∥ c)", "relative_intensity": 7, "raman_active": false, "kinetic_energy": "Se 54%, W 46%", "motion": "stretches W–Se"}, {"frequency_cm-1": 310, "symmetry": "A1′", "relative_intensity": null, "raman_active": true, "kinetic_energy": "Se 54%, W 46%", "motion": "stretches W–Se"}, {"frequency_cm-1": 355, "symmetry": "A2″ (∥ c)", "relative_intensity": 7, "raman_active": false, "kinetic_energy": "Mo 62%, Se 38%", "motion": "stretches Mo–Se"}]}, "ground_state": {"method": "r²SCAN+rVV10", "program": "dft", "energy_above_hull_meV_per_atom": 11, "magnetic_order": "none"}, "notes_on_the_results": {"notes": ["The Born charges, as means over directions and each element's atoms, are −0.87 for W, −1.29 for Mo and 0.51 for Se. A line's dipole needn't follow from the mean Born charges, since their principal values run from −1.06 to −0.49 for W, from −1.62 to −0.62 for Mo and from 0.24 to 0.81 for Se.", "The lowest vibration at Γ, at 4 cm⁻¹, is too near zero to tell whether the crystal would distort.", "In this method a strain lowers the structure's energy, so it is mechanically unstable, and these values are for it undistorted.", "The remaining notes are on the crystal's structure and ground state.", "The crystal lies 11 meV per atom above another structure of this formula, one from our own calculations in space group Cmcm."]}, "run_times": {"this_property": ["r²SCAN+rVV10 finite-difference Γ-point phonons with their ground state (9 atoms, 200 k-points): 59 s on 16 vCPUs (AMD EPYC).", "r²SCAN DFPT permittivity and Born charges with their ground state (9 atoms, 200 k-points, further k-points of its own for the field's response): 32 s on 16 vCPUs (AMD EPYC).", "Together these used 24 vCPU-minutes."]}}